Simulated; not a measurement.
{"formula": "Rb2Ni2PdS4", "space_group": "Fmmm", "property": "refractive index and optical absorption", "method": {"name": "r²SCAN by independent particles, moved to HSE06's gap, without excitons, local fields, phonons or spin–orbit coupling", "program": "dft", "known_error": "In our tests on 54 crystals with direct gaps over 1.2 eV, it missed the refractive index measured below the gap by 3% on average, while Abbe numbers were about a quarter too high, and absorption near the edge was often only half the measured."}, "notes": ["The onsets share the error of HSE06's gap. In our tests on eight compounds of Cr, Fe, Co or Ni without moments, HSE06's gap was always wider than the measured one, by 0.5 to 2.3 eV, about as much as it lay above plain r²SCAN's.", "Coordinates of k are in the reciprocal axes of the conventional cell.", "The remaining notes are on the crystal's structure and ground state.", "The gap in r²SCAN is typically 20 to 30% too narrow, by our tests."], "structure": {"cell": {"a": 5.888, "b": 10.395, "c": 13.619}, "sites": [["Rb", "8i", 0, 0, 0.3392], ["Ni", "8e", 0.25, 0.25, 0], ["Pd", "4a", 0, 0, 0], ["S", "16m", 0, 0.1766, 0.1074]], "relaxed_in": "r²SCAN", "starting_structure": "a calculated one from the Open Quantum Materials Database"}, "values": {"refractive_index_at_long_wavelengths": 2.43, "electronic_permittivity": 5.9, "refractive_index_at_589_nm": 2.71, "refractive_index_at_589_nm_by_polarisation": {"along a": 2.66, "along b": 2.82, "along c": 2.64}, "birefringence_at_long_wavelengths": 0.183, "birefringence_at_589_nm": 0.177, "abbe_number": null, "onset_of_direct_absorption_at_1_per_μm_eV": 2.45, "onset_above_band_gap_eV": 0.31, "onset_of_direct_absorption_at_10_per_μm_eV": 2.78, "direct_absorption_at_589_nm_per_μm": 0, "efficiency_of_an_ideal_solar_cell_0.5_μm_thick_by_direct_absorption_percent": 11.2}, "ground_state": {"method": "r²SCAN", "program": "dft", "energy_above_hull_meV_per_atom": 9, "magnetic_order": "none"}, "notes_on_the_results": {"notes": ["Every transition is moved up by 1.19 eV, which makes the least direct gap 2.43 eV, as in HSE06. The band gap in HSE06 is 2.14 eV, and without phonons nothing is absorbed between the two.", "The transition across r²SCAN's least direct gap, at a point near k = (0.17, 0.6, 1), is weak: its Kane energy 2|p|²/m is 0.02 eV, as a mean over polarisations (0.00 along a, 0.00 along b and 0.07 along c). The first transition at that point whose mean Kane energy is 1 eV or more lies 2.23 eV higher.", "Some polarisation reaches 1 per μm at 2.43 eV, and at 3.14 eV all of them do, a spread of 0.71 eV. By axis, it is first reached at 3.14 eV along a, 2.56 eV along b and 2.43 eV along c.", "Up to 9 eV, the mean ε₂, smoothed by 0.1 eV, has 5 peaks, of which the lowest in energy and the most prominent are 9.3 at 3.5 eV, 5.5 at 4.7 eV, 5.6 at 6.6 eV and 4.4 at 7.9 eV.", "The mean index rises by 0.3944 from 656 to 486 nm, for an Abbe number of 4.3, which doesn't count, since the crystal absorbs at or near those wavelengths.", "Sunlight (AM1.5G) offers 11.7 mA/cm² above the band gap of 2.14 eV, of which a film 500 nm thick on a mirror, with no reflection at its front, absorbs 6.7 by direct transitions. With only the radiative loss of a perfect absorber with that gap, a film's efficiency would be 11.2%."]}, "run_times": {"this_property": ["HSE06 single point with band energies (9 atoms, 5×5×5 k-mesh, bands at 9 k-points): 15 s on 16 vCPUs (AMD EPYC).", "r²SCAN single point with independent-particle optics (9 atoms, 96 k-points, 48-point k-mesh for the optics, 103 bands, k·p interpolation between the k-points): 73 s on 4 vCPUs (Intel Xeon).", "r²SCAN single point with independent-particle optics (9 atoms, 96 k-points, 1 k-point for the optics, 29 empty bands): 23 s on 4 vCPUs (Intel Xeon).", "Together these used 10 vCPU-minutes."]}}